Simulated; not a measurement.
{"formula": "BeCdSi2P4", "space_group": "I-4", "property": "point defect", "of": {"defect": "Si vacancy", "site": ["Si", "2b", 0, 0, 0.5]}, "method": {"name": "HSE06 supercell at one k-point, with the atoms held where r²SCAN left them after a search in PBEsol, and corrected for its size", "program": "VASP 6.6.1, with our DFT code for the band gap and the permittivities, and pydefect 0.10.1 for the correction"}, "notes": ["At a charge of −2 or above, the vacancy's holes can bond the anions around it in many ways. So further starting structures brought those anions together, or moved one towards the empty site. The most promising new structures, if any, were also relaxed in r²SCAN, and count where it finds them clearly lower. A still lower one isn't ruled out.", "The remaining notes are on the crystal's structure and ground state.", "The gap in r²SCAN is typically 20 to 30% too narrow, by our tests."], "caution": "Some of these results are doubtful; see the notes after them.", "values": {"host_band_gap_eV": 2.06, "stable_charges": [2, 0], "further_charges_may_be_stable": true, "transition_levels": [{"charges": "+2/0", "above_valence_band_eV": 0.38, "below_conduction_band_eV": 1.68}]}, "structure": {"cell": {"a": 5.376, "c": 10.466}, "sites": [["Be", "2a", 0, 0, 0], ["Cd", "2c", 0, 0.5, 0.25], ["Si", "2b", 0, 0, 0.5], ["Si", "2d", 0, 0.5, 0.75], ["P", "8g", 0.2257, 0.2668, 0.8856]], "relaxed_in": "r²SCAN", "starting_structure": "a calculated one from the Open Quantum Materials Database"}, "ground_state": {"method": "r²SCAN", "program": "our DFT code", "energy_above_hull_meV_per_atom": 48, "magnetic_order": "none"}, "notes_on_the_results": {"notes": ["Charges from +2 to −4 were calculated, in a supercell of 48 atoms whose images lie 10.0 Å apart. There, at one mean-value k-point, away from Γ, VASP relaxed 48 defect structures with PBEsol, and then, with r²SCAN, the best at each charge that the defect held. A relaxation stops, often at its first step in the second functional, once it is predicted to gain under 4 meV more in the first or 8 meV in the second, and that gain is counted. One that runs out of steps may have up to 50 meV left. The size correction (after Kumagai and Oba) uses a static permittivity of 11.1 to 11.3 by axis. Of two sites it is on the one that is lowest at a charge of −4, by 0.44 eV in PBEsol. Its other charges were started only there, and on another site its levels may differ.", "VASP then ran HSE06 on eight of the defect's structures and on the perfect cell, with the atoms held. Those are the states that were stable in r²SCAN or might become so, and the hybrid hasn't tested any other charge. The valence-band top is the perfect cell's highest level, moved by r²SCAN's step from its k-point to the true top, and the gap of 2.1 eV is HSE06's by our DFT code.", "The study in r²SCAN has these doubts. The closed shell at a charge of −2 came out unstable beside a stable open one, from whose structure it wasn't started. So a lower form or spin of it may have been missed, and its energy and levels aren't settled. With the Fermi level at the conduction-band bottom, Be on Si's site and a distant vacancy of Be together cost 2.7 eV less, so there this vacancy may turn into such a pair. The closed shell at a charge of −4 didn't come out stable, but may be, since in r²SCAN the size correction and the valence-band top's move to HSE06's come to over two thirds of its level's height. The hybrid ran only on its structures, so a level beside a charge of −2 isn't settled here either.", "As the Fermi level rises through the gap, the defect's charge goes from +2 to 0. (+2/0) lies 0.38 eV above the valence-band top and 1.68 eV below the conduction-band bottom. It takes more than one electron at once (negative U), and there the charge +1 lies 0.11 eV higher. No negative state was found to be stable in the gap (though the crossing (0/−4) lies only 0.01 eV inside the conduction band).", "Counting from the valence-band top, the study from r²SCAN's energies, in the same gap, has (+2/0) at 0.37 eV; (0/−3) at 2.01 eV. Not all of that study's levels are settled.", "At a charge of 0, one P atom nearby moves 2.3 Å, into the empty site, and then has 3 P at 2.23 to 2.28 Å. At a charge of +2, one P atom nearby moves 2.2 Å, into the empty site, and then has 3 P at 2.22 to 2.28 Å.", "At a charge of 0 and +2 it has in effect become P on Si's site beside a vacancy of P. No barrier to that change was calculated, so a plain vacancy may persist, with other levels. Only the nearest neighbours are listed, so longer bonds may be left out."], "on_the_method": {"known_error": "This sort of defect wasn't checked systematically, but donors' levels deeper than 0.1 eV were 0.3 eV from measured ones on average, and anion vacancies' 0.5 eV."}}, "run_times": {"this_property": ["Our DFT code, r²SCAN single point (8 atoms, 75 k-points): 6 s on 4 vCPUs (Intel Xeon Platinum 8488C).", "Our DFT code, HSE06 single point with band energies (8 atoms, 75 k-points, bands at 3 k-points): 46 s on 16 vCPUs (AMD EPYC).", "Our DFT code, r²SCAN single point with band energies (8 atoms, 128 k-points, bands at 4 k-points): 6 s on 4 vCPUs (AMD EPYC).", "Our DFT code, r²SCAN DFPT Γ-point phonons, permittivity and Born charges with their ground state (8 atoms, 5×5×5 k-mesh, further k-points of its own for the field's response): 25 s on 16 vCPUs (AMD EPYC).", "pydefect, finite-size charge corrections, 56 runs: 1 to 4 s each on 4 vCPUs (AMD EPYC), summing to 2.1 min.", "Its runs, timed or not, include those on the perfect crystal, and the semilocal search for the defect's structures."]}}